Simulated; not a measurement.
{"formula": "Zr2RuZn3", "space_group": "R-3m", "property": "optical response and colour of a metal", "method": {"name": "r²SCAN", "program": "dft", "known_error": "In our tests on 21 metals, its reflectance near 633 nm missed the measured one by 4 percentage points in the median, but by 19 to 28 in copper, TiN and AuAl₂, and in an earlier test by 38 in VN."}, "notes": ["The spectrum is that of independent particles, without local fields or spin–orbit coupling. The free electrons' damping isn't calculated, but taken as 0.1 eV. The transitions between bands are smeared by 0.1 eV, and their lifetimes, which would smooth peaks and dips, are left out.", "A reflectance is a flat surface's at normal incidence, and the colour is that of its mirror reflection in daylight. They and ε are means over polarisations. The film is free-standing and has that mean ε, and the sunlight is AM1.5G. The sphere is far smaller than the wavelength, and a value for a range is a mean over photon energy.", "These are the figures of the magnetic order that is given, and can change much with that order. The plasma energy and colour can be far off if the moments are false.", "The lowest plasmon is taken as the first energy at which ε₁ rises through zero with an ε₂ under 2, or under 5 if that zero is sharp. The strongest peak of energy loss can lie far higher. Over 8 eV ε₁ often grazes zero, so the plasmon can be many eV wide, and another zero could have counted. Its energy hasn't been tested against measurement."], "caution": "The crystal's structure or ground state is in some doubt; see the notes after the results.", "values": {"unscreened_plasma_energy_of_free_electrons_eV": 4.13, "least_unscreened_plasma_energy_over_polarisations_eV": 4.03, "polarisation_of_plasmon_and_onset": "none, as they are those of the mean ε", "lowest_plasmon_eV": 15.84, "interband_onset_eV": null, "reflectance_percent": {"450 nm": 53, "550 nm": 56, "633 nm": 56, "650 nm": 55}, "permittivity_at_633_nm": {"ε1": -1.3, "ε2": 22}, "interband_ε2": {"0.5 eV": 69, "0.75 eV": 49, "1 eV": 43, "1.25 eV": 31, "1.5 eV": 26, "2 eV": 22, "3 eV": 13, "5 eV": 6.2}, "plasmonic_quality_−ε1/ε2_at_633_nm": 0.06, "colour_CIELAB": {"L*": 80, "a*": -1, "b*": 2, "C*": 3}, "sunlight_absorbed_by_an_opaque_piece_percent": 39, "daylight_through_a_10_nm_film_percent": 22, "width_of_hyperbolic_range_eV": 0.0, "absorption_of_a_small_sphere_in_water_um2_per_um3": {"400 to 700 nm": 15, "700 to 1350 nm": 5.0}, "mean_interband_ε2_from_800_to_2500_nm": 41}, "structure": {"cell": {"a": 5.124, "c": 12.921}, "sites": [["Zr", "6c", 0, 0, 0.3734], ["Ru", "3a", 0, 0, 0], ["Zn", "9d", 0.5, 0, 0.5]], "relaxed_in": "r²SCAN", "starting_structure": "a calculated one from the Alexandria database"}, "ground_state": {"method": "r²SCAN", "program": "dft", "energy_above_hull_meV_per_atom": 85, "magnetic_order": "ferrimagnetic"}, "notes_on_the_results": {"notes": ["The free electrons' plasma energy is 4.13 eV (4.0 across c and 4.3 along c). The mean ε₁ first rises through zero at 5.09 eV, but with an ε₂ of 6.2 that is too damped to count as a plasmon. The lowest zero that is sharp, or has little loss, is the plasmon at 15.84 eV.", "Up to 8 eV, the mean ε₂ of the transitions between bands has a local peak of 7.7 at 5.8 eV. It is already over 1 at 0.3 eV, the lowest energy that is looked at, so no onset is given. A clear window, in which it stays under 1 just above the plasmon, is looked for only where the plasmon lies under 5 eV.", "At 633 nm, by axis, ε is 1.4 + 20i across c and −6.6 + 26i along c. Depending on the polarisation, it reflects 52% across c and 63% along c, a contrast of 10 points by the unrounded values.", "Between 0.5 and 5 eV, a small sphere of it in water absorbs with its most prominent peak at 4.99 eV, where its cross-section for each volume is 72 μm² per μm³ and ε is −2.1 + 5.0i for the polarisation that absorbs most. The sphere's plasmon needs ε₁ near −3.5 and a small ε₂.", "From 4.89 eV to 5.38 eV, ε₁ is negative for one polarisation and positive for another, and that is the widest of several such stretches. But to count as hyperbolic it has to be larger in size than ε₂ in both, and no such range is 0.05 eV wide. Within that stretch it comes nearest at 5.24 eV, where ε is 1.1 + 7.4i across c and −0.90 + 4.4i along c.", "The remaining notes are on the crystal's structure and ground state.", "DFT often gives a metal weak moments that the real one lacks, so this one's may not be real."]}, "run_times": {"this_property": ["r²SCAN single point with independent-particle optics (6 atoms, 1,024 k-points, 85 bands, k·p interpolation between the k-points, spin-polarised): 2.1 min on 4 vCPUs (AMD EPYC)."]}}